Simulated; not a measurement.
{"formula": "Sr2Pd6AlSi", "space_group": "C2/m", "property": "electric field gradients and quadrupole couplings", "method": {"name": "r²SCAN", "program": "our DFT code", "known_error": "In our tests on 74 crystals, 83 quadrupole couplings of various elements lay typically 10% from the measured ones, and within 25% four times in five, though small ones can be far off."}, "notes": ["The gradients are for atoms at rest. Vzz is the tensor's principal value of largest size. A coupling is the size of eQVzz/h, for the isotope's tabulated quadrupole moment Q (Stone, IAEA, INDC(NDS)-0833, 2021). A site's number counts its element's sites in the structure's order."], "caution": "Some of these results are doubtful; see the notes after them.", "structure": {"cell": {"a": 11.742, "b": 5.736, "c": 7.837, "beta": 129.1}, "sites": [["Sr", "4i", 0.2587, 0, 0.8044], ["Pd", "4i", 0.2504, 0, 0.3672], ["Pd", "8j", 0.0231, 0.2434, 0.287], ["Al", "2a", 0, 0, 0], ["Si", "2d", 0, 0.5, 0.5]], "relaxed_in": "r²SCAN", "starting_structure": "a calculated one from the Alexandria database"}, "values": {"sites": {"Sr": {"Vzz_1e21_V_per_m2": 1.39, "asymmetry": 0.12, "isotope": "87Sr", "quadrupole_coupling_size_MHz": 10.3, "highest_NQR_line_MHz": 1.71}, "Pd1": {"Vzz_1e21_V_per_m2": -9.34, "asymmetry": 0.05, "isotope": "105Pd", "quadrupole_coupling_size_MHz": 149, "highest_NQR_line_MHz": 44.7}, "Pd2": {"Vzz_1e21_V_per_m2": -11.3, "asymmetry": 0.44, "isotope": "105Pd", "quadrupole_coupling_size_MHz": 181, "highest_NQR_line_MHz": 52.3}, "Al": {"Vzz_1e21_V_per_m2": -4.89, "asymmetry": 0.18, "Vzz_axis": "at 38° to its shortest bond (to Pd)", "isotope": "27Al", "quadrupole_coupling_size_MHz": 17.3, "highest_NQR_line_MHz": 5.17}, "Si": {"Vzz_1e21_V_per_m2": -4.74, "asymmetry": 0.08}}}, "ground_state": {"method": "r²SCAN", "program": "our DFT code", "energy_above_hull_meV_per_atom": 90, "magnetic_order": "none"}, "notes_on_the_results": {"notes": ["By Löwdin's projections, Al's p orbital along the axis of Vzz holds 0.94 electrons, and the two across it 0.65 each on average. These counts move charge from anions to cations, so they compare only between sites with like neighbours, and to about 0.03 electron. In our tests such counts followed large changes of a gradient, but not always those of about 10%.", "The gradient at Pd1 and Pd2 is what is left of large parts that cancel. In our repeats of gradients over 0.3 × 10²¹ V/m² that passed our other checks, our DFT code's and VASP's sizes differed by over a quarter at 3 of 36 sites of Pd and 12 of 55 of Pt.", "At Sr, Pd1, Pd2 and Si, a coarser mesh of k-points may change the gradient by up to a quarter, or by 0.04 × 10²¹ V/m² where it is small."]}, "run_times": {"this_property": ["Our DFT code, r²SCAN single point with electric field gradients, 2 runs (10 atoms): 29 s (968 k-points) and 51 s (2,025 k-points) on 16 vCPUs (Intel Xeon).", "Our DFT code, r²SCAN single point (10 atoms, 480 k-points): 10 s on 16 vCPUs (AMD EPYC).", "Together these used 24 vCPU-minutes."]}}